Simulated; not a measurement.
{"formula": "UHIBr", "space_group": "R3m", "property": "electric field gradients and quadrupole couplings", "method": {"name": "r²SCAN+rVV10", "program": "dft", "known_error": "In our tests on 74 crystals, none a known magnet or with a U, 83 quadrupole couplings lay typically 10% from the measured ones, but small ones can be far off, and in four salts with nearly degenerate d orbitals Fe's Mössbauer splittings were mostly 1.6 to 3 times too large."}, "notes": ["The gradients are for atoms at rest. Vzz is the tensor's principal value of largest size. A coupling is the size of eQVzz/h, for the isotope's tabulated quadrupole moment Q (Stone, IAEA, INDC(NDS)-0833, 2021).", "Spin–orbit coupling is left out, which can move the gradients at and beside U and I. In our tests it moved some heavy elements' by next to nothing, and Bi's in Bi₂Se₃ by over half.", "The gradients are those of the magnetic state, whose order, uneven filling of the orbitals or slight distortion can give a site a gradient or an asymmetry that the structure's symmetry forbids. Where it makes a site's atoms differ, the largest is given. An NQR line leaves out the hyperfine field of that order, which would split it.", "Our tests had no ²H.", "The remaining notes are on the crystal's structure and ground state.", "A partly filled 5f shell has several states in r²SCAN, and a calculation can end in one that is up to 0.1 eV per atom above the lowest, with another gap and another ranking of the magnetic orders.", "The ground state's moments on uranium are the spins alone, without the orbital moments that spin–orbit coupling brings. The real moments on uranium, and their order, may be quite different, or they may vanish.", "r²SCAN puts the filled 5f levels of uranium too high and the empty ones too low, so the real gap may be much wider than r²SCAN's, as it was by 1.5 to 2 eV in our tests of three dioxides.", "With spin–orbit coupling a gap in r²SCAN+rVV10 is usually too narrow, so it needn't be nearer the real one than the gap without.", "r²SCAN+rVV10 can choose the wrong magnetic order, or give one to a crystal that really has none."], "values": {"sites": {"U": {"Vzz_1e21_V_per_m2": null}, "H": {"Vzz_1e21_V_per_m2": -0.4, "asymmetry": 0.09, "isotope": "2H", "quadrupole_coupling_size_MHz": 0.027, "highest_NQR_line_MHz": 0.021}, "I": {"Vzz_1e21_V_per_m2": 9.19, "asymmetry": 0.0, "isotope": "127I", "quadrupole_coupling_size_MHz": 153, "highest_NQR_line_MHz": 45.9}, "Br": {"Vzz_1e21_V_per_m2": 2.34, "asymmetry": 0.08, "Vzz_axis": "along c", "isotope": "79Br", "quadrupole_coupling_size_MHz": 17.5, "highest_NQR_line_MHz": 8.74}}}, "structure": {"cell": {"a": 4.034, "c": 22.236}, "sites": [["U", "3a", 0, 0, 0], ["H", "3a", 0, 0, 0.3317], ["I", "3a", 0, 0, 0.5678], ["Br", "3a", 0, 0, 0.7537]], "relaxed_in": "r²SCAN+rVV10", "starting_structure": "a calculated one from the Alexandria database"}, "ground_state": {"method": "r²SCAN+rVV10", "program": "dft", "energy_above_hull_meV_per_atom": 1, "magnetic_order": "antiferromagnetic"}, "notes_on_the_results": {"notes": ["In 10²¹ V/m², Vzz comes out as +18.1 (asymmetry 0.04) at U. That isn't given as a value, since the f shell may be partly filled, and this calculation can't be relied on for which of its orbitals are filled.", "Among the atoms of Br, Vzz lies along 2 different directions.", "By Löwdin's projections, Br's p orbital along the axis of Vzz holds 1.74 electrons, and the two across it 1.76 each on average. These counts move charge from anions to cations, so they compare only between sites with like neighbours, and to about 0.03 electron. In our tests an imbalance of under 0.2 electron followed the gradient poorly."]}, "run_times": {"this_property": ["r²SCAN+rVV10 single point with electric field gradients (16 atoms, 128 k-points, spin-polarised): 6.5 min on 16 vCPUs (Intel Xeon).", "r²SCAN+rVV10 single point (16 atoms, 128 k-points, spin-polarised): 2.6 min on 16 vCPUs (AMD EPYC).", "Together these used 2.4 vCPU-hours."]}}